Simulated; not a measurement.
{"title": "CH₂ leaving (*Si)₂CH₂, on 4H-SiC(000-1), with one H on each top C atom (after 1 H₂)", "sort": "desorption of a product", "process": "chemical etching, by neutral molecules or atoms in a vacuum, with no ions, light or solvent", "equation": "(*Si)₂CH₂ → the surface without it + CH₂(g)", "notation": "A star marks an atom that is bound to the rest of the solid, a dot a dangling bond, and (g) one molecule or atom in the gas.", "surface": "4H-SiC(000-1), with one H on each top C atom. The surface had already been through (*Si)₃CH + H₂(g) → (*Si)₂CH₂ + *SiH. Each earlier step gave the lowest such product that a search found, whatever its barrier.", "series": [{"series": "A surface atom desorbs with its end groups (the atom's end groups: H₂; the atom's bonds to the solid: 2; the earlier steps: 1 × H₂; what leaves with it: H₂)", "what_changes": "the surface and its site", "here": "4H-SiC(000-1), with one H on each top C atom; site 1; (*Si)₂CH₂"}], "method": {"slab": "The slab was cut from the bulk crystal, with 4 bilayers and an H-capped back. The lowest bilayer and its H are held. For this record DFT relaxed all but the 36 held atoms of the slab's 122 (Si₄₈C₄₈H₂₆), in a periodic cell of 10.65 by 10.65 Å at 120° (0.98 nm²) that is 27.5 Å high.", "dft": "Plane-wave PAW DFT, with a cutoff of 510 eV (around which the plane waves fade out), the Γ point alone, Gaussian smearing of 0.01 eV and a dipole correction. Each gas is one molecule in a box, at the same cutoff. Structures were converged on r²SCAN+rVV10's own forces, to 0.03 eV/Å unless a doubt says otherwise, by our optimiser, in which a learned potential only chooses the next point. Each energy is then a single point with a search for lower electronic states, magnetic ones included. The values in HSE06-D3(BJ), rev-vdW-DF2, RPBE and ωB97M-V are such single points on r²SCAN+rVV10's structures, and not those methods' own minima or saddles. RPBE has no dispersion term, so can put a state that dispersion binds, as it does a large adsorbed molecule, far too high.", "search": "Paths were searched with the potential PET-MAD (PET-MAD-S 1.6, learned from r²SCAN without spin), with D3(BJ) added. From 2 choices of reacting atoms it relaxed 80 poses with the bonds half made, tried to climb from 3 of them to saddles, and drove the bonds from 10 other starts, and found 9 paths, repeats included. The choices were of these sorts: directly; with its two neighbours drawn together. 2 of the lowest paths were then tried in DFT. The record gives the lowest, preferring those without side reactions. A lower path, or another reaction altogether, may exist. Beside those counts, a second search from 22 new starts, with another learned potential, offered DFT one further path. The lowest product was also sought by a second search, from new starts.", "zero_point_terms": "They are harmonic, from the vibrations of 15 atoms at and around the reacting bonds, with all the others held.", "warnings": "The optimiser's points go through the program's interface for dynamics, which can warn of a trajectory's energy whenever the search jumps to an unrelated structure. A real change of electronic state at a given structure shows against its single point, and is then listed as a doubt."}, "known_errors": ["Against seven measured activation energies of eliminations from silanes, halodisilanes and germanes in the gas, r²SCAN+rVV10 with zero-point terms was off by 0.18 eV on average (8%), and missed our mark on the changes between like reactions (0.28 eV off, or about 100% of their mean size). On those molecules ωB97M-V (7%) and CCSD(T) (5%) met our marks. Taking SiF₂, SiCl₂, GeCl₂ or GeBr₂ out of a whole dimer on a perfect (100) terrace needed about twice the energy that their measured desorption temperatures imply (2.1 eV or 93% more, for an assumed prefactor of 10¹⁴ per second), which missed our mark, so a real face probably loses them by another route.", "In a random 44 steps with a whole barrier, a harder search from another seed moved that by a mean 0.04 eV (3%), and lowered no highest saddle by over 0.05 eV, but in two it found only a barrier 0.3 or 0.5 eV (5 or 48%) higher. Of eight with a partial or stray path, it lowered one by 1.05 eV (75% of those barriers' mean). Of 11 with no barrier, it gave a saddle in one. ", "Energies are electronic ones, extrapolated to no smearing, with no zero-point, thermal or entropy terms and no spin–orbit coupling. They hold for this slab and coverage, and the slab's size wasn't varied for this case.", "A surface that earlier steps prepared may not be in its lowest form. ", "An earlier step can leave the site far uphill, by up to 4 eV on diamond and SiC and about 1 eV on H-ended (110) faces of Si and Ge. The next step can relieve that strain, which may then be half or more of its reaction energy."], "doubts": ["Some of these results are doubtful; see the notes after them."], "reacting_bonds": {"mechanism_searched": "The reacting C atom and its H₂ are drawn away from every atom that holds them.", "site_and_mechanism": "with its two neighbours drawn together", "bonds_to_break": ["C85–Si82", "C85–Si83"], "pairs_that_the_search_drew_together": ["Si82–Si83"]}, "outcome": "No saddle was found. The atoms were dragged into the product's bonding, and fell out of it when they were let go. So as far as it was followed, the step needs only the rise to the products apart. The rest of the way to the gas wasn't calculated.", "values": [{"quantity": "rise with no saddle", "definition": "The energy of the products apart less that of the surface before the step. r²SCAN+rVV10 found no saddle on the way. The other methods didn't test for one.", "eV": {"r²SCAN+rVV10": 4.53, "HSE06-D3(BJ)": 4.83, "rev-vdW-DF2": 4.55, "RPBE": 3.8, "ωB97M-V": 4.99}, "agreement": "The slab's 4 methods with dispersion span 0.46 eV, or 10% of r²SCAN+rVV10's value.", "zero_point_term_to_add_eV": {"r²SCAN+rVV10": -0.29}}, {"quantity": "reaction energy", "definition": "The energy of the products apart less that of the surface before the step. It's negative where the step releases energy. The surface after is the lowest of 3 relaxed forms.", "eV": {"r²SCAN+rVV10": 4.53, "HSE06-D3(BJ)": 4.83, "rev-vdW-DF2": 4.55, "RPBE": 3.8, "ωB97M-V": 4.99}, "agreement": "The slab's 4 methods with dispersion agree on the sign, and span 0.46 eV, or 10% of r²SCAN+rVV10's value. RPBE, without dispersion, has the same sign as r²SCAN+rVV10.", "zero_point_term_to_add_eV": {"r²SCAN+rVV10": -0.29}}], "notes": ["A separate search over sites and conformers found no product of this equation alone that lies more than 0.05 eV below this path's."], "states": {"about": "All of these are r²SCAN+rVV10's, unless a key names another method. An atom's number is its place in the cell, and a bonded neighbour is any atom within about 1.3 times the sum of the covalent radii, which at a saddle can be a mere contact. Energies count from the surface before the step, with any arriving gas far away. Stiff vibrations are the harmonic ones above 1300 cm⁻¹, of the atoms around the reacting bonds alone. Atoms' moments are Hirshfeld's. A slab's gap and edges are those of the whole thin slab at its k-points, surface states and underside included, so they aren't the material's own. Where a molecule has no bound empty level, its LUMO is a state of its box. The dipole is the whole cell's, and is positive where its positive end is on top.", "in_order": [{"state": "the surface before the step", "is": "a minimum", "energy_eV": 0.0, "lengths_Å": {"C85–Si82": 1.92, "C85–Si83": 1.92, "Si82–Si83": 3.04}, "stiff_vibrations_per_cm": [1456, 2982, 2982, 2984, 2998, 3004, 3080], "bonded_neighbours_Å": {"Si82": "C94 1.86, C96 1.88, C85 1.92, C70 1.96", "Si83": "C95 1.86, C86 1.87, C85 1.92, C71 1.96", "C85": "H121 1.09, H109 1.10, Si83 1.92, Si82 1.92"}, "bader_charges_e": {"Si82": 2.86, "Si83": 2.86, "C85": -1.36}, "gap_eV": {"r²SCAN+rVV10": 2.9, "HSE06-D3(BJ)": 3.48}, "band_edges_from_the_vacuum_eV": {"r²SCAN+rVV10": {"highest_filled": -4.16, "lowest_empty": -1.26}, "HSE06-D3(BJ)": {"highest_filled": -4.54, "lowest_empty": -1.06}}, "dipole_e_Å": 1.1}, {"state": "the path's start", "is": "a minimum", "energy_eV": 0.0, "lengths_Å": {"C85–Si82": 1.92, "C85–Si83": 1.92, "Si82–Si83": 3.04}}, {"state": "the path's end", "is": "no minimum, but the point to which the atoms were dragged", "energy_eV": 2.64, "lengths_Å": {"C85–Si82": 2.51, "C85–Si83": 2.53, "Si82–Si83": 3.1}}, {"state": "the surface after the step", "is": "a minimum", "lengths_Å": {"Si82–Si83": 2.71}, "stiff_vibrations_per_cm": [2988, 2989, 3000, 3001], "bonded_neighbours_Å": {"Si82": "C94 1.87, C70 1.88, C96 1.94, Si83 2.71", "Si83": "C95 1.87, C71 1.88, C86 1.94, Si82 2.71"}, "bader_charges_e": {"Si82": 2.12, "Si83": 2.12}, "gap_eV": {"r²SCAN+rVV10": 2.48, "HSE06-D3(BJ)": 3.02}, "band_edges_from_the_vacuum_eV": {"r²SCAN+rVV10": {"highest_filled": -3.8, "lowest_empty": -1.32}, "HSE06-D3(BJ)": {"highest_filled": -4.14, "lowest_empty": -1.12}}, "dipole_e_Å": 1.08}, {"state": "the leaving gas", "is": "a molecule of CH₂", "stiff_vibrations_per_cm": [3134, 3366], "bonded_neighbours_Å": {"C85": "H109 1.08, H121 1.08"}, "bader_charges_e": {"C85": -0.17}, "moments_muB": {"molecule": 2.0, "C85": 1.74, "H109": 0.13, "H121": 0.13}, "homo_lumo_gap_eV": {"r²SCAN+rVV10": 3.86, "HSE06-D3(BJ)": 4.46}}]}, "structures": {"about": "Positions in Å of the reacting groups and the atoms that hold them, with the vacuum along +z. The minima and saddles are r²SCAN+rVV10's. The slab is periodic in its plane, so two bonded atoms may be printed a cell apart.", "the path's start": "C70 7.10 3.11 13.26; C71 7.10 6.12 13.26; Si82 6.98 3.09 15.22; Si83 6.98 6.14 15.22; C85 7.31 4.61 16.35; C86 7.95 7.67 15.68; C94 5.17 3.03 15.64; C95 5.17 6.20 15.64; C96 7.95 1.55 15.68; H109 6.54 4.62 17.14; H121 8.29 4.61 16.82", "the surface after the step": "C70 7.08 3.08 13.10; C71 7.08 6.15 13.10; Si82 7.04 3.26 14.97; Si83 7.04 5.97 14.97; C86 8.00 7.52 15.63; C94 5.29 3.09 15.63; C95 5.29 6.14 15.63; C96 8.00 1.70 15.63"}, "notes_on_the_results": {"doubts": ["It ends on a hexagonally stacked bilayer, which is one of this polytype's two sorts of terrace.", "The total spin changes between the path's end and the products apart. The crossing between the spin states wasn't calculated, and may lie higher or slow the step.", "The products apart have unpaired spins, which the path's end lacks, and the stretch on which those unpair wasn't calculated."]}, "run_times": ["search for the lowest product with the learned potential PET-MAD and D3(BJ), 2 runs (122 atoms): 138 to 275 s each on 16 vCPUs (AMD EPYC, Intel Xeon).", "r²SCAN+rVV10 relaxation, with the learned potential PET-MAD choosing the steps, 8 runs (119 to 122 atoms): 22 to 112 s each on 16 vCPUs (AMD EPYC, Intel Xeon).", "r²SCAN+rVV10 single point, with a search for lower electronic states, 11 runs (119 to 122 atoms): 31 to 139 s each on 16 vCPUs (AMD EPYC, AMD EPYC 9755, Intel Xeon).", "r²SCAN+rVV10 relaxation of a molecule in the DFT code, with the learned potential PET-MAD choosing the steps, 3 runs (2 to 3 atoms): 10 to 220 s each on 8 vCPUs (AMD EPYC, Intel Xeon).", "r²SCAN+rVV10 single point of a molecule in the DFT code, with a search for lower electronic states, 3 runs (2 to 3 atoms): 17 to 132 s each on 8 vCPUs (AMD EPYC, Intel Xeon).", "relaxations with the learned potential PET-MAD and D3(BJ) (122 atoms): 254 s on 8 vCPUs (AMD EPYC).", "search for the step's paths with the learned potential PET-MAD and D3(BJ) (122 atoms): 2,363 s on 16 vCPUs (AMD EPYC).", "starts for a second search with the learned potential PET-MAD and D3(BJ) (122 atoms): 190 s on 8 vCPUs (AMD EPYC).", "searches for saddles and their ends with a learned potential, and not DFT (122 atoms): 51 s on one shared H100.", "single points on a second search's paths with the learned potential PET-MAD and D3(BJ) (122 atoms): 41 s on 4 vCPUs (Intel Xeon).", "r²SCAN+rVV10 search for saddles and their ends in the DFT code, with the learned potential PET-MAD choosing the steps (122 atoms): 1,383 s on 16 vCPUs (Intel Xeon).", "first guesses at the step's saddles with the learned potential PET-MAD and D3(BJ) (122 atoms): 205 s on 16 vCPUs (AMD EPYC).", "relaxations with a learned potential, and not DFT (119 atoms): 8 s on one shared H100.", "checks of the proposed structures with the learned potential PET-MAD and D3(BJ) (122 atoms): 42 s on 8 vCPUs (AMD EPYC).", "rev-vdW-DF2 single point of a molecule in the DFT code, with a search for lower electronic states (3 atoms): 29 s on 8 vCPUs (AMD EPYC 9755).", "RPBE single point of a molecule in the DFT code, with a search for lower electronic states (3 atoms): 14 s on 8 vCPUs (AMD EPYC).", "HSE06-D3(BJ) single point of a molecule in the DFT code, with a search for lower electronic states (3 atoms): 16 s on 8 vCPUs (AMD EPYC).", "ωB97M-V single point of a molecule in the DFT code, with a search for lower electronic states (3 atoms): 43 s on 8 vCPUs (AMD EPYC).", "rev-vdW-DF2 single point, with a search for lower electronic states, 2 runs (119 to 122 atoms): 40 to 76 s each on 16 vCPUs (Intel Xeon).", "RPBE single point, with a search for lower electronic states, 2 runs (119 to 122 atoms): 22 to 57 s each on 16 vCPUs (Intel Xeon, Intel Xeon 6975P-C).", "HSE06-D3(BJ) single point, with a search for lower electronic states, 2 runs (119 to 122 atoms): 16 s each on one H100.", "ωB97M-V single point, with a search for lower electronic states, 2 runs (119 to 122 atoms): 21 to 22 s each on one H100.", "r²SCAN+rVV10 force constants by finite differences in the DFT code, 2 runs (119 to 122 atoms): 490 to 847 s each on 16 vCPUs (Intel Xeon, Intel Xeon 6975P-C).", "r²SCAN+rVV10 force constants by finite differences in the DFT code (3 atoms): 92 s on 8 vCPUs (AMD EPYC)."]}